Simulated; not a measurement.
{"formula": "Mg6Sn2Ge", "space_group": "Immm", "property": "lattice thermal conductivity", "of": {"temperature_K": 600}, "method": {"name": "the phonons' Boltzmann equation with three-phonon, four-phonon and isotope scattering, and wave-like tunnelling between branches, on forces from r²SCAN", "program": "The DFT code, phono3py 4.13 and FourPhonon 1.3, with our own scripts for the force constants", "known_error": "In our test of r²SCAN near 300 K on 44 crystals that are bonded in three dimensions, it lay typically 13% above single crystals' measured values and 50% above polycrystals', and one in ten was off by a factor of 2."}, "notes": ["Sn and Ge are ordered here on sites with like surroundings, over which a real sample may mix them at random. The conductivity is the ordered model's. Scattering by disorder is left out, so the disordered alloy's may be several times lower, above all where it mixes unlike masses.", "The conductivity is a mean over directions, for the perfect lattice as it is at 0 K, whether or not that survives to this temperature.", "The force constants were fitted to the forces in 132 randomly displaced supercells, with Born charges found by perturbation theory with r²SCAN.", "The strongest bonds set the cubic forces' share, which says little of a loosely held atom.", "The carriers' medians are weighted by the heat that each mode carries, and that of the free path needn't be the product of the other two. These medians follow whichever modes still carry the heat, so more scattering can raise them.", "Branches are counted from the lowest at each wavevector.", "The phonons' mesh has 1,170 wavevectors, and a listed mode's share of the heat is that of all its equivalent wavevectors together. The modes nearest Γ also stand for the longer waves that the mesh misses, so their shares, and those of the lowest frequencies, depend on the mesh.", "Tunnelling between branches is in the conductivity, and is left out of the shares of the heat and of the medians.", "An element's sites are numbered in the order in which the structure lists them.", "Wavevectors q are in the reciprocal axes of the conventional cell.", "The values leave out spin–orbit coupling.", "The remaining notes are on the crystal's structure and ground state.", "With spin–orbit coupling a gap in r²SCAN is usually too narrow, so it needn't be nearer the real one than the gap without."], "caution": "The crystal's structure or ground state is in some doubt; see the notes after the results.", "values": {"conductivity_W_per_m_K": 2.7, "conductivity_by_axis_W_per_m_K": {"a": 2.8, "b": 2.7, "c": 2.5}, "isotopically_pure_conductivity_W_per_m_K": 2.7, "conductivity_in_100_nm_grains_W_per_m_K": 2.1, "conductivity_by_axis_within_one_100_nm_grain_W_per_m_K": {"a": 2.2, "b": 2.0, "c": 1.9}, "frequency_below_which_heat_is_carried_in_100_nm_grains_cm-1": {"50%": 66, "90%": 203}, "percent_of_heat_by_the_lowest_three_branches_in_100_nm_grains": 64, "lattice_thermal_diffusivity_mm2_per_s": 1.6, "isochoric_heat_capacity_MJ_per_m3_K": 1.68, "heat_carriers": {"median_free_path_nm": 22, "median_speed_km_per_s": 2.6, "median_lifetime_ps": 6.8, "percent_of_heat_capacity_that_carries_half_the_heat": 1.0}, "frequency_below_which_heat_is_carried_cm-1": {"50%": 57, "90%": 190}, "percent_of_heat_by_frequency_cm-1": {"0 to 50": 44, "50 to 75": 25, "75 to 100": 12, "100 to 125": 4, "125 to 150": 1, "150 to 175": 2, "175 to 200": 4, "200 to 225": 4, "over 225": 4}, "percent_of_heat_by_branch": {"1": 22, "2": 22, "3": 28, "4": 5, "5": 2, "6": 2, "7 to 27": 19}, "modes_that_carry_the_most_heat": [{"branch": 3, "at": "q = (0, 1/9, 0)", "equivalent_wavevectors": 2, "frequency_cm-1": 29, "speed_km_per_s": 5.1, "lifetime_ps": 39, "percent_of_heat": 2.8}, {"branch": 3, "at": "q = (1/13, 0, 1/5)", "equivalent_wavevectors": 4, "frequency_cm-1": 37, "speed_km_per_s": 5.0, "lifetime_ps": 23, "percent_of_heat": 2.4}, {"branch": 3, "at": "q = (0, 0, 1/5)", "equivalent_wavevectors": 2, "frequency_cm-1": 26, "speed_km_per_s": 5.3, "lifetime_ps": 38, "percent_of_heat": 2.2}, {"branch": 3, "at": "q = (0, 1/9, 1/5)", "equivalent_wavevectors": 4, "frequency_cm-1": 39, "speed_km_per_s": 5.2, "lifetime_ps": 18, "percent_of_heat": 2.1}, {"branch": 3, "at": "q = (1/13, 1/9, 1/5)", "equivalent_wavevectors": 8, "frequency_cm-1": 47, "speed_km_per_s": 4.8, "lifetime_ps": 12, "percent_of_heat": 2.0}, {"branch": 3, "at": "q = (1/13, 0, 0)", "equivalent_wavevectors": 2, "frequency_cm-1": 28, "speed_km_per_s": 5.1, "lifetime_ps": 30, "percent_of_heat": 2.0}, {"branch": 1, "at": "q = (1/13, 1/9, 1/5)", "equivalent_wavevectors": 8, "frequency_cm-1": 28, "speed_km_per_s": 2.9, "lifetime_ps": 24, "percent_of_heat": 1.6}, {"branch": 3, "at": "q = (1/13, 1/9, 0)", "equivalent_wavevectors": 4, "frequency_cm-1": 41, "speed_km_per_s": 5.2, "lifetime_ps": 12, "percent_of_heat": 1.4}], "heat_capacity_weighted_anharmonic_linewidth_percent_of_frequency": 3.1, "cubic_forces_at_classical_thermal_displacements_percent_of_harmonic": 29, "four_phonon_percent_of_heat_carrying_phonons_scattering": 10, "tunnelling_percent_of_conductivity": 11}, "structure": {"cell": {"a": 4.691, "b": 6.639, "c": 14.049}, "sites": [["Mg", "4g", 0, 0.2618, 0], ["Mg", "8l", 0, 0.2435, 0.3393], ["Sn", "4i", 0, 0, 0.1662], ["Ge", "2c", 0.5, 0.5, 0]], "relaxed_in": "r²SCAN", "starting_structure": "a calculated one from the Alexandria database"}, "ground_state": {"method": "r²SCAN", "program": "dft", "energy_above_hull_meV_per_atom": 9, "magnetic_order": "none"}, "notes_on_the_results": {"notes": ["The conductivity would be 11% higher without four-phonon scattering, and unchanged in the relaxation-time approximation.", "Our own correction for the longest sound waves, which phono3py's mesh samples poorly, gives 10% of the conductivity.", "The grains' walls are taken to scatter every phonon. The conductivity in grains includes 0.29 W/(m K) of tunnelling, which was calculated again with the walls' scattering added to the modes' widths. The values by axis within one grain include tunnelling.", "Tunnelling isn't calculated again for the mean values without four-phonon scattering and with one isotope of each element, but is held at 0.29 W/(m K).", "By the fitted force constants, the lowest optical mode at Γ is 79 cm⁻¹, moving the atoms mostly along a, with 85% of its kinetic energy on Sn and 15% on Mg (15% on Mg2); and the lowest mode of the waves that double the cell, at q = (0, 1/2, 1/2), is 59 cm⁻¹, moving the atoms mostly along a, with 73% of its kinetic energy on Sn and 27% on Mg (22% on Mg2). A mode can be low because its atoms are heavy, so these shares needn't show which atom is held most loosely.", "A separate calculation of its harmonic spectrum, by frozen waves, found no imaginary mode at its own wavevectors.", "The remaining notes are on the crystal's structure and ground state.", "In r²SCAN, a gap as narrow as this crystal's is often half the real one, or less."]}, "run_times": {"this_property": ["Drawing of randomly displaced supercells: 1 s on 4 vCPUs (Intel Xeon).", "r²SCAN single point, 136 runs: from 10 s (27 atoms, 3×3×3 k-mesh) to 58 s (45 atoms, 60 k-points) on 16 vCPUs (AMD EPYC), summing to 42 min.", "r²SCAN DFPT permittivity and Born charges with their ground state (9 atoms, 200 k-points, further k-points of its own for the field's response): 1.7 min on 16 vCPUs (AMD EPYC).", "phono3py and FourPhonon, phonon Boltzmann transport with three-phonon scattering and randomly sampled four-phonon processes, after a fit of force constants to given forces (9 atoms, 1,170 three-phonon q-points): 4.6 min on 16 vCPUs (AMD EPYC).", "Together these used 13 vCPU-hours."]}}